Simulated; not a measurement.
{"formula": "Ti2Co2IrPtZn2", "space_group": "P-4m2", "property": "Bader charges", "method": {"name": "r²SCAN, with Bader's analysis of the density", "program": "our DFT code", "known_error": "In our tests on over 100 crystals, our DFT code's and VASP's mean charges of an element differed by 0.01 e in the median, and by about 0.3 e at most, in perchlorates, where our DFT code's match a calculation with all the electrons."}, "notes": ["A Bader charge is not an oxidation state: in a salt it's usually smaller, and in an alloy it also counts how the atoms share the space.", "Our own script averages the atoms' charges, and gives any maximum of the density on a bond between two like atoms of a non-metal or metalloid to those atoms.", "Electrons between the atoms, as in an electride, count as an atom's unless the density has a maximum there.", "The values leave out spin–orbit coupling.", "The remaining notes are on the crystal's structure and ground state.", "r²SCAN can give a metal moments that are too large, or that the real one lacks, and can choose the wrong order."], "structure": {"cell": {"a": 4.24, "c": 6.014}, "sites": [["Ti", "2g", 0, 0.5, 0.2441], ["Co", "1a", 0, 0, 0], ["Co", "1c", 0.5, 0.5, 0.5], ["Ir", "1b", 0.5, 0.5, 0], ["Pt", "1d", 0, 0, 0.5], ["Zn", "2g", 0, 0.5, 0.7505]], "relaxed_in": "r²SCAN", "starting_structure": "a calculated one from the Open Quantum Materials Database"}, "values": {"mean_charges_e": {"Ti": 1.51, "Co": -0.21, "Ir": -1.62, "Pt": -1.56, "Zn": 0.28}, "mean_basin_volumes_Å3": {"Ti": 9.0, "Co": 13.0, "Ir": 20.9, "Pt": 21.0, "Zn": 11.2}}, "ground_state": {"method": "r²SCAN", "program": "our DFT code", "energy_above_hull_meV_per_atom": 0, "magnetic_order": "antiferromagnetic"}, "run_times": {"this_property": ["Our DFT code, r²SCAN single point with Bader charges (16 atoms, 392 k-points, spin-polarised): 2.0 min on 16 vCPUs (AMD EPYC)."]}}